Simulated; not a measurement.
{"formula": "Fe4Ge", "space_group": "I4/m", "property": "Bader charges", "method": {"name": "r²SCAN, with Bader's analysis of the density", "program": "our DFT code", "known_error": "In our tests on over 100 crystals, our DFT code's and VASP's mean charges of an element differed by 0.01 e in the median, and by about 0.3 e at most, in perchlorates, where our DFT code's match a calculation with all the electrons."}, "notes": ["A Bader charge is not an oxidation state: in a salt it's usually smaller, and in an alloy it also counts how the atoms share the space.", "Our own script averages the atoms' charges, and gives any maximum of the density on a bond between two like atoms of a non-metal or metalloid to those atoms.", "Electrons between the atoms, as in an electride, count as an atom's unless the density has a maximum there.", "The remaining notes are on the crystal's structure and ground state.", "r²SCAN puts the magnetic metals Cr, Fe and Co too low in energy beside many of their compounds, so one that has been made can seem unstable, most of all where that element is among its competing phases.", "r²SCAN can give a metal moments that are too large, or that the real one lacks, and can choose the wrong order."], "values": {"mean_charges_e": {"Fe": 0.1, "Ge": -0.38}, "mean_basin_volumes_Å3": {"Fe": 11.5, "Ge": 14.9}}, "structure": {"cell": {"a": 6.333, "c": 3.029}, "sites": [["Fe", "8h", 0.1934, 0.3941, 0], ["Ge", "2a", 0, 0, 0]], "relaxed_in": "r²SCAN", "starting_structure": "a calculated one from the Alexandria database"}, "ground_state": {"method": "r²SCAN", "program": "our DFT code", "energy_above_hull_meV_per_atom": 36, "magnetic_order": "ferromagnetic"}, "notes_on_the_results": {"notes": ["The remaining notes are on the crystal's structure and ground state.", "Another structure of this formula, one built by analogy with a form of Pd₄Ge, in space group P-1, lies 31 meV per atom below the crystal."]}, "run_times": {"this_property": ["Our DFT code, r²SCAN single point with Bader charges (5 atoms, 1,536 k-points, spin-polarised): 49 s on 4 vCPUs (AMD EPYC)."]}}